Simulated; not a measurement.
{"formula": "LaAlO3", "space_group": "R-3c", "property": "a dopant's or impurity's charge states, levels and formation energy", "of": {"defect": "interstitial Cl"}, "series": ["Guests between the atoms in LaAlO3 (R-3c)", "Cl between the atoms in different crystals"], "results": {"r²SCAN": {"method": {"name": "r²SCAN supercell at one k-point, searched from several starting structures in PBEsol, corrected for its size, and set against HSE06's band edges, with the energies of the states that are stable or nearly so from a larger supercell of 200 atoms", "program": "VASP 6.6.1 for the supercells and the alignment of the band edges, and our DFT code for the host's permittivities, gap in HSE06 and competing phases, with our own scripts for the search, the relaxations and the size correction", "known_error": "As it's run here, against 10 measured levels of interstitials (all in Si or Ge), this method was 0.08 eV off on average, or 7% of the gap (18% at worst), where guessing mid-gap is 27% off. Any that it didn't find in the gap (2) count as at its edge. That passed our mark. The tests of the method as it's run here weren't blind: the calculation, and our rules for which values count, were refined after results on those cases had been seen, though nothing was fitted to them. Formation energies were checked only for 8 interstitial 3d metals in Si, and were 0.43 eV (16%) from measured ones on average, and mostly too low.", "formation_energies": "They are VASP's, all lowered by 0.04 eV, which is our DFT code's difference from it on single points at a charge of +1, each with its own elements. That is because VASP's PAW files here are lighter."}, "values": {"host_band_gap_in_HSE06_eV": 5.32, "stable_charges": [3, 1, -1], "further_charges_may_be_stable": true, "transition_levels": [{"charges": "+3/+1", "above_valence_band_eV": 0.3, "below_conduction_band_eV": 5.02}, {"charges": "+1/-1", "above_valence_band_eV": 3.07, "below_conduction_band_eV": 2.25}], "formation_energy_with_fermi_level_at_valence_band_top_eV": {"+3": 4.49, "+1": 5.08, "0": 8.37, "-1": 11.22}, "formation_energy_with_fermi_level_in_mid_gap_eV": 7.74, "growth_for_these_energies": {"favours_the_defect": "most", "chemical_potentials_from_elements_at_0_K_eV": {"Cl": -1.27}, "in_equilibrium_with": ["O₂ gas at 1000 K and 1 bar", "solid Al₂O₃ from the Materials Project", "solid LaOCl from the Materials Project"]}, "capture_of_a_carrier": {"charge_before": -1, "captures": "hole", "zero_phonon_line_eV": 2.85, "relaxation_energy_eV": 1.72, "mean_phonon_energy_meV": null, "huang_rhys_factor": null, "classical_barrier_to_nonradiative_capture_eV": 0.18, "emission_peak_if_radiative_eV": 1.13, "emission_width_at_300_K_eV": null}}, "bader_charges": {"method": "Bader's partition of r²SCAN's density in our DFT code, on VASP's structures and spins, in units of e. They are usually much smaller than formal charges.", "by_the_cell's_charge": {"+3": {"guest": 0.73, "nearest_neighbours": [{"element": "O", "count": 4, "mean_charge": -1.23, "in_the_perfect_crystal": -1.58}]}, "+1": {"guest": -0.83, "nearest_neighbours": [{"element": "La", "count": 4, "mean_charge": 2.14, "in_the_perfect_crystal": 2.15}, {"element": "Al", "count": 2, "mean_charge": 2.59, "in_the_perfect_crystal": 2.6}, {"element": "O", "count": 1, "mean_charge": -0.81, "in_the_perfect_crystal": -1.58}]}, "−1": {"guest": -0.83, "nearest_neighbours": [{"element": "La", "count": 4, "mean_charge": 2.11, "in_the_perfect_crystal": 2.15}, {"element": "Al", "count": 2, "mean_charge": 2.59, "in_the_perfect_crystal": 2.6}, {"element": "O", "count": 3, "mean_charge": -1.52, "in_the_perfect_crystal": -1.58}]}}}, "second_code": {"method": "Our DFT code repeated the stable states in r²SCAN as single points on VASP's structures and spins, with its own PAW files and its own energies of the elements. It then searched each for a lower electronic state, with the spin free and the atoms held. The structures, the band edges, any change in a larger supercell and any hydrogen-like estimate are taken from the first calculation, so those aren't checked.", "levels_above_valence_band": {"(+3/+1)": {"VASP_eV": 0.3, "dft_eV": 0.3, "difference_as_percent_of_the_gap": 0.1}, "(+1/−1)": {"VASP_eV": 3.07, "dft_eV": 3.08, "difference_as_percent_of_the_gap": 0.2}}, "formation_energy_from_the_elements_in_mid_gap": {"VASP_eV": 6.51, "dft_eV": 6.48, "difference_as_percent": -0.6}, "search_by_charge": {"+3": "It found no state more than 0.05 eV lower.", "+1": "It found no state more than 0.05 eV lower.", "−1": "It found no state more than 0.05 eV lower."}}}, "HSE06": {"method": {"name": "HSE06 supercell at one k-point, with the atoms relaxed from where r²SCAN left them after a search in PBEsol, and corrected for its size, with r²SCAN's changes of energy in a larger supercell of 200 atoms", "program": "Our DFT code, after the semilocal runs in VASP 6.6.1, with our own scripts for the search, the relaxations and the size correction", "known_error": "As it's run here, against 9 measured levels of interstitials (all in Si or Ge), this method was 0.13 eV off on average, or 12% of the gap (28% at worst), where guessing mid-gap is 26% off. Any that it didn't find in the gap (2) count as at its edge. That missed our pass mark, since it lacked over a fifth of the levels. It gave no value for 1 more. The tests of the method as it's run here weren't blind: the calculation, and our rules for which values count, were refined after results on those cases had been seen, though nothing was fitted to them."}, "values": {"host_band_gap_eV": 5.48, "stable_charges": [2, 1, -1], "transition_levels": [{"charges": "+2/+1", "above_valence_band_eV": 0.42, "below_conduction_band_eV": 5.06}, {"charges": "+1/-1", "above_valence_band_eV": 3.13, "below_conduction_band_eV": 2.35}]}}, "DD-RSH-CAM": {"method": {"name": "DD-RSH-CAM supercell at one k-point, with the atoms relaxed from where r²SCAN left them after a search in PBEsol, and corrected for its size, with r²SCAN's changes of energy in a larger supercell of 200 atoms", "program": "Our DFT code, after the semilocal runs in VASP 6.6.1, with our own scripts for the search, the relaxations and the size correction", "known_error": "As it's run here, against 9 measured levels of interstitials (all in Si or Ge), this method was 0.23 eV off on average, or 20% of the gap (54% at worst), and mostly too high, where guessing mid-gap is 26% off. Any that it didn't find in the gap (2) count as at its edge. That missed our pass mark, since it lacked over a fifth of the levels. It gave no value for 1 more. The tests of the method as it's run here weren't blind: the calculation, and our rules for which values count, were refined after results on those cases had been seen, though nothing was fitted to them."}, "values": {"host_band_gap_eV": 6.42, "stable_charges": [3, 2, 1, -1], "further_charges_may_be_stable": true, "transition_levels": [{"charges": "+3/+2", "above_valence_band_eV": 0.03, "below_conduction_band_eV": 6.39}, {"charges": "+2/+1", "above_valence_band_eV": 1.21, "below_conduction_band_eV": 5.21}, {"charges": "+1/-1", "above_valence_band_eV": 3.99, "below_conduction_band_eV": 2.42}]}}}, "agreement": "The functionals r²SCAN, HSE06 and DD-RSH-CAM agree that this defect can turn positive (a donor level) or negative (an acceptor level), but not on its charges: in r²SCAN it is stable at a charge of +3, +1 and −1; in HSE06 at +2, +1 and −1; in DD-RSH-CAM at +3, +2, +1 and −1. A level counts here however deep it is, and needn't dope the crystal. Further charges may be stable in r²SCAN and DD-RSH-CAM. Of the levels that can be compared, (+2/+1) differs most: HSE06 and DD-RSH-CAM put it 8% and 19% of the way up their gaps, and differ by 11% of the gap. These results aren't independent: the hybrids start from r²SCAN's structures and spins, or from each other's, and try no other charge, and r²SCAN takes HSE06's band edges.", "formation_energy_from_the_elements_in_mid_gap": {"about": "The guest comes from its element at 0 K, and any atom that it replaces returns to its own, so no compound limits their chemical potentials. The Fermi level is in the middle of HSE06's gap, and each method has its own lowest charge there. The elements have r²SCAN's structures and magnetic orders in each method, but for weak moments and moves worth under 0.05 eV, and any change that r²SCAN found in a larger supercell is added in each. Unless it's noted otherwise, the r²SCAN and rev-vdW-DF2 values are VASP's, shifted by our DFT code's difference from it on single points in r²SCAN. The HSE06 value comes from the same code and supercells as its levels, with no dispersion forces. The rev-vdW-DF2 value comes from single points in VASP on r²SCAN's structures and spins, at each charge within 0.5 eV of the lowest in r²SCAN. HSE06's and rev-vdW-DF2's formation energies haven't been checked against measurements.", "r²SCAN": {"program": "VASP, shifted towards our DFT code", "charge": 1, "energy_eV": 6.48}, "HSE06": {"program": "our DFT code", "charge": 1, "energy_eV": 6.37, "by_charge_with_fermi_level_at_valence_band_top_eV": {"+2": 3.21, "+1": 3.63, "−1": 9.89}}, "rev-vdW-DF2": {"program": "VASP, shifted towards our DFT code", "charge": 1, "energy_eV": 6.35}, "agreement": {"on_the_sign": "they agree", "spread_eV": 0.13, "spread_as_percent_of_the_mean_size": 2}}, "explaining_quantities": {"about": "These are for the first supercell, and the charges that came out stable, except those whose energy is only an estimate. Each functional relaxes from the last one's structure, and stops once it's predicted to gain under 8 meV more (16 in r²SCAN, after its first step), so distances may be a few hundredths of an Å off its own minimum, or still the last one's. One k-point can split bonds that should be equal, by as much as 6% for a soft centre in a narrow gap, and so a splitting of that size doesn't show a real distortion. A guest's move off its site may be false too. Orbitals are Kohn–Sham ones at the supercell's one k-point, which misses the band edges, and count from that functional's own valence-band top with no correction for the cell's charge, so they aren't transition levels. The nearest atoms needn't all be bonded.", "host_band_edges_on_r²SCAN's_structure_with_the_mean_potentials_aligned": {"r²SCAN": {"valence_band_top_eV": 0.0, "conduction_band_bottom_eV": 4.39}, "HSE06": {"valence_band_top_eV": -0.78, "conduction_band_bottom_eV": 4.54}}, "host_static_permittivity_in_r²SCAN_principal_values": [26.1, 26.1, 29.2], "r²SCAN": {"moments_and_shares": "within VASP's atomic spheres", "by_charge": {"+3": {"nearest_atoms_Å": {"O": [1.85, 1.85, 1.85, 1.85]}, "largest_move_of_a_host_atom_Å": 0.63, "the_cell's_moment_μB": 0, "highest_filled_orbital": {"eV": -0.13, "percent_on_the_guest": 1}, "lowest_empty_orbital": {"eV": 3.07, "percent_on_the_guest": 38}}, "+1": {"nearest_atoms_Å": {"Al": [2.21, 2.23], "O": [2.69, 2.7, 2.74, 2.75], "La": [2.69]}, "largest_move_of_a_host_atom_Å": 2.49, "the_cell's_moment_μB": 0, "highest_filled_orbital": {"eV": 0.02, "percent_on_the_guest": 0}, "lowest_empty_orbital": {"eV": 4.65, "percent_on_the_guest": 0}}, "-1": {"nearest_atoms_Å": {"Al": [2.21, 2.28], "O": [2.43, 2.56, 2.61, 2.74], "La": [2.61, 2.73]}, "largest_move_of_a_host_atom_Å": 2.04, "the_cell's_moment_μB": 0, "highest_filled_orbital": {"eV": 0.88, "percent_on_the_guest": 1}, "lowest_empty_orbital": {"eV": 4.76, "percent_on_the_guest": 0}}}}, "HSE06": {"moments_and_shares": "Hirshfeld's and Voronoi's, in our DFT code", "by_charge": {"+2": {"nearest_atoms_Å": {"Al": [2.22, 2.23], "O": [2.65, 2.72, 2.73, 2.75, 2.78], "La": [2.72]}, "largest_move_of_a_host_atom_Å": 2.5, "the_cell's_moment_μB": 1, "moment_on_the_guest_μB": 0.0, "highest_filled_orbital": {"eV": -0.04, "percent_on_the_guest": 3}, "lowest_empty_orbital": {"eV": 2.04, "percent_on_the_guest": 0}}, "+1": {"nearest_atoms_Å": {"Al": [2.22, 2.24], "O": [2.67, 2.72, 2.73, 2.74], "La": [2.7]}, "largest_move_of_a_host_atom_Å": 2.48, "the_cell's_moment_μB": 0, "highest_filled_orbital": {"eV": 0.03, "percent_on_the_guest": 0}, "lowest_empty_orbital": {"eV": 5.74, "percent_on_the_guest": 1}}, "-1": {"nearest_atoms_Å": {"Al": [2.21, 2.3], "O": [2.43, 2.57, 2.62, 2.75, 2.76], "La": [2.61, 2.75]}, "largest_move_of_a_host_atom_Å": 2.03, "the_cell's_moment_μB": 0, "highest_filled_orbital": {"eV": 0.86, "percent_on_the_guest": 1}, "lowest_empty_orbital": {"eV": 5.91, "percent_on_the_guest": 1}}}}, "DD-RSH-CAM": {"moments_and_shares": "Hirshfeld's and Voronoi's, in our DFT code", "by_charge": {"+3": {"nearest_atoms_Å": {"O": [1.8, 1.81, 1.81, 1.81]}, "largest_move_of_a_host_atom_Å": 0.64, "the_cell's_moment_μB": 0, "highest_filled_orbital": {"eV": -0.09, "percent_on_the_guest": 3}, "lowest_empty_orbital": {"eV": 6.17, "percent_on_the_guest": 30}}, "+2": {"nearest_atoms_Å": {"Al": [2.23, 2.24], "O": [2.66, 2.72, 2.73, 2.75, 2.78], "La": [2.73]}, "largest_move_of_a_host_atom_Å": 2.52, "the_cell's_moment_μB": 1, "moment_on_the_guest_μB": 0.0, "highest_filled_orbital": {"eV": -0.03, "percent_on_the_guest": 4}, "lowest_empty_orbital": {"eV": 3.7, "percent_on_the_guest": 0}}, "+1": {"nearest_atoms_Å": {"Al": [2.23, 2.24], "O": [2.68, 2.72, 2.74, 2.75], "La": [2.71]}, "largest_move_of_a_host_atom_Å": 2.5, "the_cell's_moment_μB": 0, "highest_filled_orbital": {"eV": -0.01, "percent_on_the_guest": 1}, "lowest_empty_orbital": {"eV": 6.78, "percent_on_the_guest": 1}}, "-1": {"nearest_atoms_Å": {"Al": [2.22, 2.31], "O": [2.44, 2.57, 2.64, 2.75, 2.76], "La": [2.62, 2.74]}, "largest_move_of_a_host_atom_Å": 2.05, "the_cell's_moment_μB": 0, "highest_filled_orbital": {"eV": 0.85, "percent_on_the_guest": 1}, "lowest_empty_orbital": {"eV": 6.92, "percent_on_the_guest": 1}}}}}, "structure": {"host": {"relaxed_in": "r²SCAN", "relaxed_by": "our DFT code", "cell": {"a": 5.369, "c": 13.111}, "sites": [["La", "6a", 0, 0, 0.25], ["Al", "6b", 0, 0, 0], ["O", "18e", 0.47, 0, 0.25]], "starting_structure": "a measured one from the Crystallography Open Database"}, "defect_in_r²SCAN": {"supercell_vectors_Å": [[-5.369, 3.1, 8.74], [-5.369, -3.1, -8.74], [0.0, -6.199, 8.74]], "the_16_nearest_atoms_from_the_guest_by_charge_Å": {"+3": [["O", -1.4, 0.7, -0.98], ["O", 1.4, -0.69, 0.99], ["O", 0.11, -1.45, -1.15], ["O", -0.1, 1.45, 1.15], ["La", -1.78, -1.03, 1.46], ["La", 1.79, 1.04, -1.45], ["Al", -1.39, -0.8, -2.26], ["Al", 1.39, 0.8, 2.26], ["Al", 1.39, -2.4, 0.0], ["Al", -1.39, 2.41, 0.0], ["O", 0.11, 2.93, -1.09], ["O", -0.1, -2.93, 1.09], ["O", -2.59, -1.7, -1.06], ["O", 0.06, -0.16, 3.27], ["O", -0.06, 0.16, -3.27], ["O", 2.6, 1.7, 1.06]], "+1": [["Al", -1.48, -1.14, 1.18], ["Al", 1.44, 0.79, -1.5], ["O", -2.52, 0.36, -0.85], ["La", 1.42, 0.71, 2.18], ["O", -1.25, -2.38, -0.25], ["O", -1.53, 0.45, 2.23], ["O", -0.14, 1.38, -2.37], ["O", 2.76, 0.03, -0.37], ["O", 1.23, -0.91, -2.33], ["O", 1.46, 2.35, -0.43], ["O", -0.14, -1.82, 2.12], ["La", -1.43, 2.44, -0.26], ["La", 1.34, -2.52, -0.23], ["O", -2.86, -0.44, 0.28], ["La", -1.35, -0.92, -2.53], ["O", -0.09, 2.78, 1.77]], "-1": [["Al", 1.29, 0.87, -1.56], ["Al", -2.04, -0.75, 0.72], ["O", -2.23, 0.39, -0.89], ["O", 2.51, -0.08, -0.51], ["La", 1.26, 0.84, 2.13], ["O", -0.27, -1.55, 2.09], ["La", 1.2, -2.43, -0.32], ["O", -1.52, -2.26, -0.32], ["O", -1.88, 0.72, 1.89], ["O", 1.39, 2.39, -0.42], ["O", 1.01, -0.72, -2.55], ["La", -1.56, 2.45, -0.33], ["O", -0.2, 1.65, -2.42], ["La", -1.5, -0.8, -2.6], ["O", 2.41, -1.56, 1.75], ["O", -0.23, 2.9, 1.73]]}}}, "notes": {"on all the methods": ["Charges from +3 to −1 were calculated, in a supercell of 80 atoms whose images lie 10.7 Å apart. There, at one mean-value k-point, away from Γ, VASP relaxed 79 defect structures with PBEsol, and then, with r²SCAN, the best at each charge that the defect held. A relaxation stops, often at its first step in the second functional, once it is predicted to gain under 4 meV more in the first or 8 meV in the second (16 after its first step), and that gain is counted. One that runs out of steps may have up to 50 meV left. The size correction (after Kumagai and Oba) uses a static permittivity of 26 to 29 by axis. Of the structures in PBEsol, 48 began from random places, at charges of +3, +1, 0 and −1, and one of these came to no usable end. Where PBEsol left other forms near the best there, the lowest few were relaxed in r²SCAN too. Last, eight in PBEsol began from the best structure of a nearby charge, which led to a lower state at a charge of +2. That stage, with its finds carried to nearby charges, lowered the first supercell's own state by 0.71 eV at +2.", "Only its likeliest places and some random ones were calculated, so a lower one may have been missed.", "A guest that takes a host atom's site, and leaves that atom between the others, can count as this defect too, but the search often misses such forms. The values aren't compared with those of the two as separate defects, which may cost less.", "At a charge of 0 and −1 the larger supercell changed the energy by far more than is usual, so the two cells may have relaxed to different structures, and the energies and levels there are less sure.", "Only the nearest neighbours are listed, so longer bonds may be left out.", "Every value leaves out spin–orbit coupling, which in r²SCAN hardly changes the host's gap.", "The host was relaxed with its symmetry kept. On a coarser k-mesh that both codes took, VASP's gap with the supercell's PAW files differs from our DFT code's in HSE06 by +0.005 eV (+0.1%), and in DD-RSH-CAM by +0.012 eV (+0.2%).", "DD-RSH-CAM's share of exact exchange comes from the electronic permittivity in r²SCAN, and wasn't made self-consistent. Fitted to the screening in the random-phase approximation on r²SCAN's bands, its inverse range is 1.53 Å⁻¹.", "The search can still miss a lower structure. In 91 settled defects of a random sample, twelve further random starting structures at each charge that they held lowered the least energy at some Fermi level by over 0.1 eV in 11, in r²SCAN's first supercell. The median of those falls was 0.4 eV (17% of the gap), and the largest 1.9 eV. Counting unstable charges too, 27 of 424 states fell by over 0.1 eV. This record's values include no such further random structures.", "To scale any error here, 0.1 eV is 1.9% of this crystal's gap in HSE06. The tests and other runs of ours that the methods' notes cite mostly used earlier builds of the programs."], "on r²SCAN": ["Aligned by the mean electrostatic potential, HSE06's valence-band top lies 0.78 eV below r²SCAN's, and its conduction-band bottom 0.14 eV above r²SCAN's, whose gap is 4.39 eV with the supercell's settings. Unless it is said below, a deep level stays put while those edges move, so its depth changes by that edge's shift.", "With r²SCAN, VASP also relaxed the states that are stable or nearly so in a larger supercell, of 200 atoms whose images lie 14.2 Å apart, and corrected them likewise. That changed their energies by −0.04 eV at +3, +0.07 eV at +2, −0.24 eV at +1, −0.48 eV at 0 and −0.52 eV at −1. The results include those changes, while the structures and the relaxation that follows a capture are the first cell's. Any other charge takes the change of the nearest one that was repeated. Counting from the valence-band top, the first cell alone gave (+3/+1) at 0.40 eV; (+1/−1) at 3.20 eV. A still larger cell might move (+1/−1) and the formation energy by up to as much again, either way.", "The level (+3/+1) takes more than one electron at once (negative U), and there the charge +2 lies 0.48 eV higher. The level (+1/−1) takes more than one electron at once (negative U), and there the charge 0 lies 0.22 eV higher.", "At a charge of −1, it has 2 Al at 2.21 to 2.28 Å, 3 O at 2.43 to 2.61 Å and 4 La at 2.61 to 3.11 Å, and one O atom has moved 2.0 Å away from it. At a charge of +1, it has 2 Al at 2.22 Å, 4 La at 2.69 to 3.01 Å and 1 O at 2.69 Å, and one O atom has moved 2.5 Å away from it, and two O have formed a bond of 1.43 Å. At a charge of +3, it has 4 O at 1.85 Å.", "From its element at 0 K, whatever else that would form, it costs 1.27 eV less.", "At a charge of −1 the defect can capture a hole from the valence-band top, which frees 2.85 eV. The atoms then move, by 7.2 amu^½ Å in mass-weighted distance, and give 1.72 eV to phonons, so the emission peaks at 1.13 eV. Of that relaxation, 0.31 eV is the correction for the cell's size, mostly for the ions' polarisation beyond it. The motion and its forces are only those within the cell. The two states' parabolas cross 0.18 eV up, which is the classical barrier to capture without light. Any error in HSE06's gap passes into these energies. This capture is at the level (0/−1), 2.85 eV above the valence-band top and 2.47 eV below the conduction-band bottom. That isn't among the levels above, since the state at a charge of 0 misses being stable by 0.22 eV where it comes nearest. In that state, with one unpaired electron and 81% of the atoms' spin on two O, it has 2 Al at 2.22 Å, 1 O at 2.61 Å and 4 La at 2.68 to 3.03 Å, and one O atom has moved 2.4 Å away from it. With the atoms held, the captured hole's level lies near its band as the supercell's own run has that, which needn't be at the edge from which these energies count. So it may be mixed with that band's states, which would weaken the forces, and the phonons' energy, the Huang–Rhys factor and any emission's width aren't settled. The hole is taken from its band's edge, though by this method it first traps itself in this crystal, by 0.36 eV, which would lower the zero-phonon line by as much. In our tests of an earlier version of this method in GaN, emission peaks were 0.15 to 0.9 eV too low, or 4 to 26% of its gap.", "Much of the conduction-band bottom lies on La, whose 4f levels r²SCAN misplaces, so the defect's levels are less sure than usual. That near the valence-band top, and at so high a charge, (+3/+1) may not lie in the gap at all, given the error of the correction for the cell's size. The search stops at a charge of +3, though the defect may have more electrons to lose. So a level may be missing, and the formation energy too high where the Fermi level is low.", "These numbers aren't settled, and are only for information. With the Fermi level at the valence-band top, the formation energy came out at 5.27 eV at a charge of +2.", "Cl₂ and O₂ are taken as no richer than at 1000 K and 1 bar, and all else is at 0 K.", "The level (+3/+1) lies inside r²SCAN's own valence band, and would leave the gap if it moved with that edge to HSE06's. By this method, the last hole at a charge of +3 is bound hardly more deeply, if at all, than one that traps itself in the perfect crystal, which gains 0.36 eV with its self-interaction avoided. So it may belong or pass to the host, and that charge may not be stable. HSE06 often makes so wide a gap too narrow, by a few tenths of an eV or, in the widest, by over 2 eV, so levels may lie further from one edge or both than is given, and one just inside the true gap may be missed. The edges' error also passes into the formation energies of charged states, and of those with a shallow or localised carrier.", "The chemical potentials rest on energies at 0 K in r²SCAN, by our DFT code, of the elements, the host and any competing phases, each relaxed within its symmetry and searched for lower magnetic states in small cells. Those phases were picked from lists of known and predicted crystals by earlier calculations and learned potentials' estimates, so one may have been missed. Unmeasured cells that seem to be only the host with a little of the guest weren't counted.", "Between the charges +1 and −1 this Cl's Bader charge changes by only 0.01 e, so the carriers that make that difference probably lie mostly on the host's atoms.", "At a charge of +1 and −1 it has in effect taken one O's site in the first supercell, so the atom without a site is the host's."], "on HSE06": ["Our DFT code then relaxed the perfect cell and five of the defect's structures in HSE06, on the same lattice. The perfect cell's atoms moved by up to 0.03 Å, which gained 0.03 eV, and the defect's structures were given the same moves beforehand. The valence-band top and the gap of 5.48 eV are HSE06's by our DFT code for the crystal's own cell, whose atoms were relaxed likewise, but on a k-mesh and with its symmetry kept. That widened the gap by 0.16 eV.", "At each structure's end our DFT code searched for a lower electronic state, with the net spin free. The atoms were held in that search, so it can miss a state that is lower only once they have moved. For the states that count it found none more than 0.03 eV lower.", "With r²SCAN, VASP also relaxed the states that are stable or nearly so in a larger supercell, of 200 atoms whose images lie 14.2 Å apart, and corrected them likewise. That changed their energies by −0.04 eV at +3, +0.07 eV at +2, −0.24 eV at +1, −0.48 eV at 0 and −0.52 eV at −1. HSE06 wasn't run in that cell, and its energies at those charges are given the same changes. A still larger cell might move a level by up to as much again, either way. Any other charge takes the change of the nearest one that was repeated.", "As the Fermi level rises through the gap, the defect's charge goes from +2 to +1, then −1. (+2/+1) lies 0.42 eV above the valence-band top and 5.06 eV below the conduction-band bottom. (+1/−1) lies 3.13 eV above the valence-band top and 2.35 eV below the conduction-band bottom. It takes more than one electron at once (negative U), and there the charge 0 lies 0.41 eV higher.", "Counting from the valence-band top, the study from r²SCAN's energies, in HSE06's gap of 5.32 eV on r²SCAN's structure, has (+3/+1) at 0.30 eV; (+1/−1) at 3.07 eV.", "At a charge of −1, it has 2 Al at 2.21 to 2.30 Å, 3 O at 2.43 to 2.62 Å and 4 La at 2.61 to 3.13 Å, and one O atom has moved 2.0 Å away from it. At a charge of +1, it has 2 Al at 2.23 Å, 1 O at 2.67 Å and 4 La at 2.70 to 3.03 Å, and one O atom has moved 2.5 Å away from it, and two O have formed a bond of 1.39 Å. At a charge of +2, with one unpaired electron and 84% of the atoms' spin on two O, it has 2 Al at 2.23 Å, 1 O at 2.65 Å and 4 La at 2.72 to 3.01 Å, and one O atom has moved 2.5 Å away from it, and two O have formed a bond of 1.40 Å.", "At a charge of +3 it can rearrange, but the best such structure that was found misses being stable by 0.13 eV where it comes nearest: it has 4 O at 1.82 Å.", "The defect's own relaxation in HSE06 gained 0.06 eV at +3, 0.13 eV at +2, 0.11 eV at +1, 0.05 eV at 0 and 0.05 eV at −1.", "The following capture's numbers are only for information, and aren't settled, since one of its two states isn't counted as stable. At a charge of 0 the defect can capture an electron from the conduction-band bottom, which frees 2.75 eV. The atoms then move, by 7.5 amu^½ Å in mass-weighted distance, and give 1.85 eV to phonons, so the emission peaks at 0.90 eV. Of that relaxation, 0.33 eV is the correction for the cell's size, mostly for the ions' polarisation beyond it. The motion and its forces are only those within the cell. By the forces that set off that motion, the phonons' mean energy is 76 meV, and so the Huang–Rhys factor is 24. That makes the band 0.88 eV wide at half its height in the cold, and 0.93 eV at 300 K. The two states' parabolas cross 0.11 eV up, which is the classical barrier to capture without light. Any error in HSE06's gap passes into these energies. This capture is at the level (0/−1), 2.72 eV above the valence-band top and 2.75 eV below the conduction-band bottom. That isn't among the levels above, since the state at a charge of 0 misses being stable by 0.41 eV where it comes nearest. In that state, with one unpaired electron and 83% of the atoms' spin on two O, it has 2 Al at 2.23 Å, 1 O at 2.60 Å and 4 La at 2.68 to 3.04 Å, and one O atom has moved 2.4 Å away from it.", "Much of the conduction-band bottom lies on La, whose 4f levels r²SCAN misplaces, so the defect's levels are less sure than usual.", "In the study in r²SCAN, the last hole at a charge of +2 is bound hardly more deeply, if at all, than one that traps itself in the perfect crystal, which gains 0.36 eV with its self-interaction avoided. So it may belong or pass to the host, and that charge may not be stable. HSE06 often makes so wide a gap too narrow, by a few tenths of an eV or, in the widest, by over 2 eV, so levels may lie further from one edge or both than is given, and one just inside the true gap may be missed.", "The search can miss holes that are trapped on separate anions, and the hybrid was given a further start for them only where its notes say so, on one choice of atoms. So a state with several holes may lie lower than any here, by some tenths of an eV or more, which would move or add levels on the valence band's side.", "At a charge of +2, +1 and −1 it has in effect taken one O's site in the first supercell, so the atom without a site is the host's."], "on DD-RSH-CAM": ["Our DFT code then relaxed the perfect cell and five of the defect's structures in DD-RSH-CAM, on the same lattice. The perfect cell's atoms moved by up to 0.02 Å, which gained 0.02 eV, and the defect's structures were given the same moves beforehand. The valence-band top and the gap of 6.42 eV are DD-RSH-CAM's by our DFT code for the crystal's own cell, whose atoms were relaxed likewise, but on a k-mesh and with its symmetry kept. That widened the gap by 0.10 eV. DD-RSH-CAM's share of exact exchange falls from 100% at short range to 23% at long range, which is the inverse of the crystal's electronic permittivity, and is half way between at 0.3 Å.", "At each structure's end our DFT code searched for a lower electronic state, with the net spin free. The atoms were held in that search, so it can miss a state that is lower only once they have moved. For the states that count it found none more than 0.03 eV lower.", "With r²SCAN, VASP also relaxed the states that are stable or nearly so in a larger supercell, of 200 atoms whose images lie 14.2 Å apart, and corrected them likewise. That changed their energies by −0.04 eV at +3, +0.07 eV at +2, −0.24 eV at +1, −0.48 eV at 0 and −0.52 eV at −1. DD-RSH-CAM wasn't run in that cell, and its energies at those charges are given the same changes. A still larger cell might move a level by up to as much again, either way. Any other charge takes the change of the nearest one that was repeated.", "As the Fermi level rises through the gap, the defect's charge goes from +3 to +2, then +1, then −1. (+3/+2) lies 0.03 eV above the valence-band top and 6.39 eV below the conduction-band bottom. (+2/+1) lies 1.21 eV above the valence-band top and 5.21 eV below the conduction-band bottom. (+1/−1) lies 3.99 eV above the valence-band top and 2.42 eV below the conduction-band bottom. It takes more than one electron at once (negative U), and there the charge 0 lies 0.37 eV higher.", "Counting from the valence-band top, the study from r²SCAN's energies, in HSE06's gap of 5.3 eV, has (+3/+1) at 0.30 eV; (+1/−1) at 3.07 eV. That puts (+3/+1) 5.02 eV and (+1/−1) 2.25 eV below HSE06's conduction-band bottom.", "At a charge of −1, it has 2 Al at 2.22 to 2.31 Å, 3 O at 2.44 to 2.64 Å and 4 La at 2.62 to 3.13 Å, and one O atom has moved 2.0 Å away from it. At a charge of +1, it has 2 Al at 2.23 Å, 1 O at 2.68 Å and 4 La at 2.71 to 3.02 Å, and one O atom has moved 2.5 Å away from it, and two O have formed a bond of 1.38 Å. At a charge of +2, with one unpaired electron and 88% of the atoms' spin on two O, it has 2 Al at 2.23 Å, 1 O at 2.66 Å and 4 La at 2.73 to 2.99 Å, and one O atom has moved 2.5 Å away from it, and two O have formed a bond of 1.39 Å. At a charge of +3, it has 4 O at 1.81 Å.", "The defect's own relaxation in DD-RSH-CAM gained 0.10 eV at +3, 0.16 eV at +2, 0.12 eV at +1, 0.06 eV at 0 and 0.07 eV at −1.", "The following capture's numbers are only for information, and aren't settled, since one of its two states isn't counted as stable. At a charge of −1 the defect can capture a hole from the valence-band top, which frees 3.62 eV. The atoms then move, by 7.8 amu^½ Å in mass-weighted distance, and give 2.33 eV to phonons, so the emission peaks at 1.30 eV. Of that relaxation, 0.36 eV is the correction for the cell's size, mostly for the ions' polarisation beyond it. The motion and its forces are only those within the cell. By the forces that set off that motion, the phonons' mean energy is 58 meV, and so the Huang–Rhys factor is 40. That makes the band 0.87 eV wide at half its height in the cold, and 0.96 eV at 300 K. The two states' parabolas cross 0.18 eV up, which is the classical barrier to capture without light. Any error in DD-RSH-CAM's gap passes into these energies. This capture is at the level (0/−1), 3.62 eV above the valence-band top and 2.80 eV below the conduction-band bottom. That isn't among the levels above, since the state at a charge of 0 misses being stable by 0.37 eV where it comes nearest. In that state, with one unpaired electron and 86% of the atoms' spin on two O, it has 2 Al at 2.24 Å, 1 O at 2.62 Å and 4 La at 2.70 to 3.03 Å, and one O atom has moved 2.4 Å away from it.", "Much of the conduction-band bottom lies on La, whose 4f levels r²SCAN misplaces, so the defect's levels are less sure than usual. That near the valence-band top, and at so high a charge, (+3/+2) may not lie in the gap at all, given the error of the correction for the cell's size. The search stops at a charge of +3, though the defect may have more electrons to lose. So a level may be missing where the Fermi level is low.", "In the study in r²SCAN, the last hole at a charge of +2 is bound hardly more deeply, if at all, than one that traps itself in the perfect crystal, which gains 0.36 eV with its self-interaction avoided. So it may belong or pass to the host, and that charge may not be stable. In our tests on oxides of Zn, Cd or main-group metals, DD-RSH-CAM's gap was usually wider than the measured one, in nine of them by 0.7 eV on average. So this gap may be too wide, and levels may lie nearer one edge or both than is given.", "The search can miss holes that are trapped on separate anions, and the hybrid was given a further start for them only where its notes say so, on one choice of atoms. So a state with several holes may lie lower than any here, by some tenths of an eV or more, which would move or add levels on the valence band's side.", "At a charge of +2, +1 and −1 it has in effect taken one O's site in the first supercell, so the atom without a site is the host's."]}, "run_times": ["HSE06 single point, with a search for lower states, in our DFT code, 2 runs (80 to 81 atoms): 121 to 240 s each on 8 vCPUs (AMD EPYC).", "HSE06 relaxation, with a search for lower states, in our DFT code, 6 runs (80 to 81 atoms): 300 to 1,709 s each on 8 vCPUs (AMD EPYC, Intel Xeon).", "HSE06 band edges of the host in our DFT code (10 atoms): 9 s on 16 vCPUs (AMD EPYC).", "HSE06 relaxation of the host's own cell in our DFT code (10 atoms): 35 s on 8 vCPUs (Intel Xeon).", "HSE06 band edges of the host in our DFT code (10 atoms): 36 s on 8 vCPUs (Intel Xeon).", "DD-RSH-CAM single point, with a search for lower states, in our DFT code, 2 runs (80 to 81 atoms): 349 to 1,895 s each on 8 vCPUs (AMD EPYC, Intel Xeon).", "DD-RSH-CAM relaxation, with a search for lower states, in our DFT code, 6 runs (80 to 81 atoms): 354 to 3,211 s each on 8 vCPUs (AMD EPYC, Intel Xeon).", "DD-RSH-CAM band edges of the host in our DFT code (10 atoms): 19 s on 16 vCPUs (AMD EPYC).", "DD-RSH-CAM relaxation of the host's own cell in our DFT code (10 atoms): 54 s on 8 vCPUs (Intel Xeon).", "DD-RSH-CAM band edges of the host in our DFT code (10 atoms): 38 s on 8 vCPUs (AMD EPYC).", "HSE06 single point of a reference in our DFT code (2 atoms): 6 s on 8 vCPUs (AMD EPYC).", "r²SCAN single point, with a search for lower states, in our DFT code, 4 runs (80 to 81 atoms): 42 to 58 s each on 8 vCPUs (AMD EPYC).", "r²SCAN single point of a reference in our DFT code (2 atoms): 4 s on 8 vCPUs (AMD EPYC)."]}